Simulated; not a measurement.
{"material": "amorphous SiO₂/largely crystalline HfO₂ with an oxide layer of 75% Ce and 25% Lu", "family": "dipole layers between amorphous silica and largely crystalline hafnia", "design": {"dopant": "Lu", "codopant": "Ce", "share": 75}, "added_cations_1e14_per_cm2": {"Ce": 5.44, "Lu": 1.81}, "method": "Learned potentials made this structure. NEP89 quenched the two films, and PET-MAD relaxed them, and then, with every mass set to 25 u, melted the middle of the stack at 5000 K, held it at 3200 K for 4.5 ps, cooled it to 1400 K in 9 ps and then to 100 K, and relaxed it. r²SCAN at 500 eV (PAW, Γ point, dipole correction) then relaxed it for up to 12 steps, towards 0.12 eV/Å. Atoms tagged 0 stayed where the potentials put them, and those tagged 2 moved as one body. The undoped stacks' and crystalline oxides' values were calculated beforehand in the DFT code, with the same PAW files. A threshold shift is the vacuum step of a blank, which is the same stack with a layer of HfO₂, less this stack's.", "check_against_measurements": "This method missed its check: for six elements, differences between mean shifts were 0.32 V off, where 0.25 was allowed and predicting no change gives 0.44. That supports a large change's direction, and not its size. The other quantities are unchecked. No measured shift was compared for Ce. No measured shift was compared for Lu.", "limits": "There is no silicon channel, gate metal or fixed charge, and the layer was put at the interface by hand. The potentials have no explicit long-range electrostatics. PET-MAD's energies favour large dipoles more than r²SCAN's do, so it probably exaggerates differences between layers. The slab's free faces can set its gap. The melt's height is fixed by an assumed volume for each oxide, which the added thickness mostly repeats.", "note": "This is one small glass. Its step scatters from glass to glass by 0.6 to 1.2 V, depending on the layer, so only the mean of many is a prediction. A state's shares are as the DFT code divides it among the atoms, and another division would give other shares.", "zero_of_the_shifts": "The blank only adds HfO₂ to HfO₂, which should shift nothing, yet its vacuum step lies 0.26 ± 0.05 V from that of the stack with no layer, for an unknown cause. So the zero of these shifts is unsure by about that much, and those from the blank were mostly more negative than the measured ones.", "threshold_shift_of_all_cells_V": {"mean": -0.427, "standard_error": 0.062, "cells": 127, "mean_from_the_stack_with_no_layer": -0.159}, "r2SCAN": {"vacuum_step_hafnia_less_silica_eV": -1.575, "slab_gap_eV": 1.309, "highest_filled_state_shares": {"O": 0.94, "Si": 0.0, "Hf": 0.05, "Ce": 0.01, "Lu": 0.0}, "lowest_empty_state_shares": {"O": 0.03, "Si": 0.0, "Hf": 0.0, "Ce": 0.96, "Lu": 0.0}, "threshold_shift_V": -0.121, "largest_force_left_eV_per_angstrom": 0.298, "dopants": {"Ce": {"effective_coordination_number": 5.31, "oxygen_bond_angstrom": 2.255, "share_of_its_oxygens_on_Si": 0.42, "share_of_its_oxygens_on_Hf": 0.5}, "Lu": {"effective_coordination_number": 4.86, "oxygen_bond_angstrom": 2.192, "share_of_its_oxygens_on_Si": 0.6, "share_of_its_oxygens_on_Hf": 0.6}}, "Si_O_Si_bridges": 41, "oxygens_on_one_Si": 15, "O_O_bonds": 0}, "structure_from_the_learned_potentials": {"cell_angstrom": [10.5, 10.5, 29.0], "elements": "O O O O O Si Si O O O O O O O Si O O Si O O O Si Si Si Si O O Si O O O Si O Si O O O O O O O Si O O O Si O Si O O Si Si O O Si O Si O O Si Si O O O Si O Si O O Si O Si O O O O Hf Hf O Hf Hf O O O O O O O O Hf O O Hf Hf O Hf O Hf Hf O O O Hf O Hf Hf O Hf O Hf O O O O Hf O Hf Hf O Hf O Hf O Hf O O O O O O O O O O O O O O O Hf Hf Hf O O O O O Ce O Ce O O O O O Ce O Ce Lu O O O Lu O Ce Ce O", "tags": "00010000110000011110000101110100111110010010011010111110110100111001111021121221221111122221212221111121122211212212122211121112221211222121211211111111111111111111111", "positions_angstrom": [[8.595, 2.858, 5.045], [7.49, 2.323, 7.355], [4.572, 2.184, 7.64], [4.67, 6.503, 11.769], [8.938, 7.068, 8.297], [7.246, 3.088, 5.946], [4.482, 1.883, 6.05], [7.182, 4.684, 6.229], [9.582, 2.34, 13.877], [4.934, 0.14, 9.171], [0.291, 10.341, 7.71], [3.583, 8.041, 5.593], [9.866, 8.601, 6.004], [5.073, 6.066, 6.157], [10.054, 2.414, 5.647], [8.149, 3.244, 11.564], [1.78, 5.755, 16.289], [4.954, 1.764, 9.204], [3.941, 2.141, 10.471], [5.875, 2.416, 5.366], [7.478, 7.368, 6.195], [3.532, 6.531, 6.197], [8.811, 2.454, 8.277], [8.479, 2.319, 15.028], [6.568, 6.095, 6.732], [9.069, 3.766, 9.141], [2.468, 0.114, 10.109], [3.111, 9.726, 13.934], [2.935, 6.519, 7.718], [3.312, 4.787, 9.796], [10.207, 0.818, 5.309], [3.209, 9.513, 6.181], [7.893, 5.61, 10.392], [10.052, 9.192, 11.628], [3.782, 0.378, 17.629], [3.281, 0.446, 12.674], [8.953, 1.14, 9.187], [2.65, 5.409, 5.384], [6.499, 6.269, 8.353], [6.316, 2.393, 9.866], [4.184, 0.282, 5.805], [2.167, 3.931, 5.925], [1.053, 5.969, 9.497], [8.343, 9.506, 7.822], [10.048, 2.59, 7.257], [7.676, 6.774, 9.317], [9.277, 2.698, 16.408], [9.527, 10.202, 8.719], [10.492, 7.57, 11.616], [0.786, 3.398, 5.221], [4.37, 8.061, 11.694], [2.817, 1.217, 11.281], [10.051, 9.462, 10.022], [3.893, 8.439, 10.192], [0.634, 6.158, 11.064], [2.064, 4.099, 7.559], [3.579, 9.73, 9.286], [7.643, 0.942, 15.319], [1.741, 9.798, 5.585], [8.837, 4.334, 10.595], [8.673, 8.107, 7.028], [3.147, 9.31, 7.783], [0.45, 10.13, 12.544], [7.548, 7.009, 12.68], [7.256, 8.334, 11.792], [3.262, 2.797, 5.52], [2.335, 5.307, 8.63], [7.269, 8.056, 10.183], [5.752, 8.856, 12.132], [6.569, 2.731, 11.479], [5.856, 4.094, 11.99], [0.245, 10.005, 6.12], [3.919, 2.657, 23.888], [7.008, 6.308, 15.191], [4.635, 2.704, 16.451], [1.477, 2.656, 23.949], [0.614, 0.998, 19.519], [2.626, 4.406, 23.523], [9.127, 7.906, 21.934], [5.303, 9.375, 18.475], [0.038, 6.155, 22.424], [9.167, 9.661, 23.884], [4.013, 8.266, 17.187], [0.111, 2.871, 20.368], [0.545, 4.176, 18.309], [6.418, 9.737, 20.344], [8.592, 8.508, 18.516], [9.167, 2.66, 23.887], [6.725, 2.658, 23.942], [2.626, 0.906, 23.522], [6.406, 0.908, 22.123], [2.358, 2.191, 19.477], [7.872, 4.407, 23.516], [9.125, 4.599, 19.641], [1.477, 9.654, 23.947], [0.04, 2.658, 22.418], [9.129, 0.914, 21.931], [7.198, 1.268, 19.927], [4.086, 2.282, 18.417], [7.854, 5.999, 20.192], [1.799, 5.894, 12.138], [2.138, 0.233, 14.924], [2.626, 7.904, 23.524], [5.326, 2.235, 19.986], [3.402, 4.125, 15.579], [5.288, 6.158, 22.414], [6.402, 4.408, 22.125], [7.873, 7.907, 23.516], [8.984, 5.346, 17.632], [0.071, 4.288, 16.369], [3.879, 0.908, 21.937], [0.696, 9.653, 20.356], [6.726, 6.158, 23.94], [3.919, 9.66, 23.894], [2.182, 8.219, 20.089], [3.878, 7.912, 21.937], [3.062, 6.418, 17.7], [7.876, 0.908, 23.514], [1.154, 0.907, 22.133], [0.042, 9.655, 22.418], [7.266, 3.37, 14.637], [1.774, 4.295, 19.822], [3.238, 8.435, 12.827], [5.288, 2.658, 22.415], [4.5, 5.82, 16.43], [9.109, 0.763, 19.133], [7.892, 3.075, 19.732], [1.152, 4.408, 22.137], [1.479, 6.155, 23.955], [3.922, 6.158, 23.891], [4.059, 3.049, 13.934], [6.727, 9.658, 23.942], [0.232, 5.795, 20.356], [6.571, 8.658, 16.582], [9.124, 4.414, 21.932], [3.875, 4.412, 21.934], [9.167, 6.157, 23.896], [4.608, 9.885, 14.659], [1.154, 7.902, 22.135], [7.551, 7.9, 20.083], [5.288, 9.659, 22.419], [2.333, 9.717, 16.821], [1.731, 8.105, 18.109], [6.404, 7.909, 22.125], [6.614, 0.533, 18.137], [0.826, 0.311, 17.65], [5.922, 7.556, 19.055], [5.184, 7.643, 15.358], [9.871, 5.646, 14.911], [8.718, 10.425, 17.15], [6.266, 1.532, 12.499], [2.744, 6.25, 19.734], [3.245, 4.245, 18.214], [1.783, 2.322, 11.82], [1.545, 3.289, 15.374], [7.923, 5.192, 13.577], [2.492, 8.413, 15.081], [8.483, 7.126, 16.673], [0.944, 1.5, 13.589], [3.694, 9.323, 19.74], [9.514, 8.868, 16.011], [10.074, 4.938, 11.43], [1.618, 6.66, 14.211], [8.485, 9.328, 12.109], [5.45, 1.575, 14.508], [3.712, 4.599, 11.932], [3.384, 5.547, 14.094]]}, "structure_after_r2SCAN": {"cell_angstrom": [10.5, 10.5, 29.0], "elements": "O O O O O Si Si O O O O O O O Si O O Si O O O Si Si Si Si O O Si O O O Si O Si O O O O O O O Si O O O Si O Si O O Si Si O O Si O Si O O Si Si O O O Si O Si O O Si O Si O O O O Hf Hf O Hf Hf O O O O O O O O Hf O O Hf Hf O Hf O Hf Hf O O O Hf O Hf Hf O Hf O Hf O O O O Hf O Hf Hf O Hf O Hf O Hf O O O O O O O O O O O O O O O Hf Hf Hf O O O O O Ce O Ce O O O O O Ce O Ce Lu O O O Lu O Ce Ce O", "tags": "00010000110000011110000101110100111110010010011010111110110100111001111021121221221111122221212221111121122211212212122211121112221211222121211211111111111111111111111", "positions_angstrom": [[8.595, 2.858, 5.045], [7.49, 2.323, 7.355], [4.572, 2.184, 7.64], [4.8, 6.519, 12.039], [8.938, 7.068, 8.297], [7.246, 3.088, 5.946], [4.482, 1.883, 6.05], [7.182, 4.684, 6.229], [9.282, 1.73, 13.469], [4.983, 0.098, 9.146], [0.291, 10.341, 7.71], [3.583, 8.041, 5.593], [9.866, 8.601, 6.004], [5.073, 6.066, 6.157], [10.054, 2.414, 5.647], [8.091, 3.191, 11.468], [1.449, 5.455, 16.054], [4.929, 1.718, 9.165], [3.871, 2.097, 10.39], [5.875, 2.416, 5.366], [7.478, 7.368, 6.195], [3.532, 6.531, 6.197], [8.811, 2.454, 8.277], [8.204, 1.979, 14.615], [6.568, 6.095, 6.732], [8.972, 3.832, 9.048], [2.526, -0.068, 10.093], [2.707, 9.591, 13.654], [2.935, 6.519, 7.718], [3.321, 4.832, 9.801], [10.207, 0.818, 5.309], [3.209, 9.513, 6.181], [7.85, 5.618, 10.437], [10.118, 9.109, 11.58], [3.402, 0.058, 17.347], [3.168, 0.494, 12.616], [8.975, 1.152, 9.204], [2.65, 5.409, 5.384], [6.499, 6.269, 8.353], [6.281, 2.375, 9.789], [4.184, 0.282, 5.805], [2.167, 3.931, 5.925], [1.003, 5.937, 9.4], [8.343, 9.506, 7.822], [10.048, 2.59, 7.257], [7.674, 6.782, 9.322], [9.064, 2.313, 15.978], [9.527, 10.202, 8.719], [10.403, 7.458, 11.534], [0.786, 3.398, 5.221], [4.468, 8.041, 11.629], [2.726, 1.161, 11.15], [10.095, 9.444, 9.997], [4.115, 8.291, 10.062], [0.571, 6.082, 10.95], [2.064, 4.099, 7.559], [3.677, 9.628, 9.26], [7.226, 0.708, 15.005], [1.741, 9.798, 5.585], [8.777, 4.304, 10.527], [8.673, 8.107, 7.028], [3.147, 9.31, 7.783], [0.676, 9.869, 12.501], [7.618, 7.125, 12.732], [7.321, 8.409, 11.802], [3.262, 2.797, 5.52], [2.335, 5.307, 8.63], [7.31, 8.069, 10.199], [5.797, 8.924, 12.095], [6.517, 2.647, 11.391], [5.822, 4.031, 11.896], [0.245, 10.005, 6.12], [3.38, 2.246, 23.468], [6.477, 5.992, 14.836], [4.257, 2.363, 16.13], [0.938, 2.246, 23.529], [0.202, 0.633, 19.162], [2.087, 3.995, 23.103], [8.588, 7.495, 21.514], [4.897, 9.016, 18.042], [-0.501, 5.744, 22.004], [8.628, 9.25, 23.465], [3.567, 7.953, 16.742], [-0.371, 2.482, 19.959], [0.16, 3.78, 17.935], [5.961, 9.341, 19.93], [8.056, 8.176, 18.184], [8.628, 2.249, 23.467], [6.186, 2.247, 23.522], [2.086, 0.495, 23.102], [5.867, 0.498, 21.704], [1.937, 1.846, 19.139], [7.333, 3.997, 23.096], [8.674, 4.18, 19.187], [0.938, 9.243, 23.527], [-0.499, 2.247, 21.998], [8.59, 0.503, 21.511], [6.783, 0.868, 19.563], [3.678, 1.95, 18.108], [7.401, 5.599, 19.668], [1.733, 5.808, 12.007], [1.871, 0.117, 14.76], [2.087, 7.494, 23.104], [4.897, 1.88, 19.67], [3.105, 3.905, 15.361], [4.749, 5.747, 21.994], [5.863, 3.998, 21.705], [7.334, 7.496, 23.096], [8.588, 4.933, 17.193], [-0.316, 4.02, 16.036], [3.34, 0.498, 21.517], [0.241, 9.273, 19.961], [6.187, 5.748, 23.52], [3.38, 9.25, 23.474], [1.727, 7.859, 19.737], [3.338, 7.501, 21.518], [2.752, 6.117, 17.458], [7.336, 0.498, 23.094], [0.615, 0.496, 21.713], [-0.498, 9.245, 21.998], [7.151, 3.192, 14.285], [1.333, 3.933, 19.48], [3.172, 8.444, 12.513], [4.749, 2.247, 21.996], [4.206, 5.49, 16.224], [8.706, 0.396, 18.758], [7.445, 2.665, 19.264], [0.613, 3.998, 21.717], [0.94, 5.744, 23.535], [3.383, 5.747, 23.471], [3.85, 3.02, 13.658], [6.188, 9.248, 23.522], [-0.258, 5.385, 19.951], [6.109, 8.293, 16.23], [8.585, 4.003, 21.512], [3.336, 4.001, 21.514], [8.628, 5.746, 23.476], [4.189, 9.654, 14.509], [0.615, 7.491, 21.716], [7.019, 7.485, 19.722], [4.749, 9.248, 21.999], [1.968, 9.422, 16.492], [1.353, 7.737, 17.763], [5.865, 7.498, 21.706], [6.218, 0.177, 17.76], [0.417, -0.056, 17.305], [5.398, 7.137, 18.655], [4.66, 7.284, 14.878], [9.54, 5.403, 14.582], [8.327, 10.1, 16.779], [6.125, 1.417, 12.323], [2.285, 5.87, 19.433], [2.856, 3.894, 17.866], [1.566, 2.188, 11.541], [1.226, 3.125, 14.935], [7.544, 5.108, 13.248], [1.989, 8.245, 14.643], [7.872, 6.793, 16.429], [0.807, 1.474, 13.423], [3.271, 8.902, 19.34], [9.021, 8.457, 15.715], [10.05, 4.844, 11.327], [1.123, 6.389, 14.051], [8.577, 9.385, 12.082], [5.075, 1.262, 14.246], [3.661, 4.581, 11.906], [3.116, 5.504, 13.993]]}, "run_times": ["melt and quench of 2 cells with the learned potential PET-MAD, 64 runs (167 atoms): 2,022 to 11,481 s each on 4 vCPUs (AMD EPYC, Intel Xeon).", "r²SCAN relaxation, 128 runs (167 atoms): 419 to 11,751 s each on 16 vCPUs (AMD EPYC, Intel Xeon).", "HSE06 single point, 4 runs (167 atoms): 603 to 1,278 s each on 16 vCPUs (AMD EPYC, Intel Xeon)."]}